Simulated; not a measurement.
{"property": "core-level binding energies and their shifts (XPS)", "surface": "Ge(100)-(2×1), with one OH and one H on each dimer, and every OH on the same side of the row", "species": "NF3 (nitrogen trifluoride), after a reaction on the surface. It is split into F2N (bonded to the surface's Ge) and F (bonded to the surface's Ge). Within the adsorbate 1 F–N bond opened. Within the slab 1 Ge–Ge bond opened.", "structure_from": "r²SCAN+rVV10 in our DFT code relaxed it, after a search with a learned potential. That search was for the whole adsorbate and met this product on the way, so other products may lie lower, and the barrier to it wasn't calculated. In that functional it lies at -2.43 eV from the clean slab and the free adsorbate.", "series": ["Core levels of the products of the adsorption of fluorinating gases on Ge(100)-(2×1), with one OH and one H on each dimer, and every OH on the same side of the row, changing the gas", "Core levels of the products of the adsorption of NF3 on the hydroxylated (100) faces of Si and Ge, changing the share of Ge", "Core levels of the products of the adsorption of NF3 on Ge(100), changing how the surface is ended"], "slab": "The slab was cut from the bulk crystal, with 7 atomic layers and an H-capped back. The lowest 2 layers and their H are held. The best arrangements from annealing with the learned potential PET-MAD-S were at most 0.01 eV lower in DFT. Here its cell has 56 Ge, 24 H, 4 O, N and 3 F in all, on 1.28 nm², which makes 0.78 of the added species per nm².", "definition": "A binding energy is the energy that takes one electron out of that atom's core shell, with the other electrons relaxed and the nuclei held, as in the main line of an X-ray photoelectron spectrum (XPS). It counts from the clean face's vacuum level, with the substrate's own lines held where they are on the clean face, as spectra are aligned in practice. A measured spectrum counts from the sample's Fermi level, and so lies several eV lower, so it's the distances between the lines here, the substrate's included, that compare with one. A shift is this line less the other, so that a positive one is a higher binding energy. Its initial-state part is the change in the depth of the shell's Kohn–Sham level without a hole, and its final-state part is the rest, which is negative where the hole is better screened. Satellites, multiplets and vibrations are left out.", "method": "Plane-wave PAW DFT in VASP 6.6.1, in r²SCAN, HSE06 and PBEsol, all on that one structure, with a cutoff of 450 eV, real-space projectors, Gaussian smearing of 0.05 eV, a shifted 2×2 mesh, and the Coulomb kernel cut off across the vacuum. The PAW files are Ge_d, H, O, N_GW and F. Each energy is the difference of two self-consistent total energies, with and without the hole (ΔSCF). The hole is spherical and has no spin, and the rest of the core is frozen. The runs have no spin. The electron leaves the slab. Our own classical correction turns the thin slab, with a hole in every cell, into a thick solid with one hole. It treats the hole as a charge in a layered dielectric (after Komsa and Pasquarello, Phys. Rev. Lett. 110, 095505, 2013), whose permittivity is the slab's own answer to a field in r²SCAN. With a hole the bands' fillings are held, with few or no empty bands, so VASP's warnings of too few bands and of their order are expected. The energy is minimised until a step gains under 3 meV, or for at most 16 steps (twice, if those still gain over 30), in PBEsol from the ground state's orbitals, and then in each other functional from the last one's. That aims at the state which grows out of the ground state, though where the hole pulls an empty level down, electrons can drift into it. Ge's 3d shell is in the valence, so a hole in its 3p shell stands in for one in 3d. HSE06 took one point of that mesh, plus r²SCAN's change from there to the whole mesh. Charges are Bader's, from critic2, and count the hole's own. They're only a rough guide to a shift, since a hole makes its atom's basin swell, and the border between two atoms of one element moves easily. So a species' gain of Bader electrons overstates what the hole draws from the slab, most of all where its atom is bonded to the surface. A bond here is a distance within about 0.4 Å of the sum of two covalent radii.", "scale": "The calculation gives only differences, so each functional is made to match one measured line of each element, which no shift depends on: F 1s at 694.31 eV in HF gas (as given by Beach, 1985); N 1s at 405.52 eV in NH3 gas (as given by Jana and Herbert, 2023); Ge 3d5/2 at 36.85 eV in GeH4 gas (our estimate from the unresolved doublet's 36.9 eV in Perry and Jolly, 1973, on a later calibration).", "known_errors": "Our lab check was on bare and ended faces of Si, Ge, diamond and SiC, small organic molecules on Si and Ge, and bare III–V faces. r²SCAN missed 31 measured shifts between two lines of one element in one sample by 0.12 eV on average, or 25% of their mean size (HSE06 by 0.12 eV and PBEsol by 0.14 eV), and by 0.6 at most, and had the right sign in 24 of the 25 of 0.2 eV or more. It missed 6 distances between lines of unlike elements by 0.17 eV on average, or 0.06% (HSE06 by 0.16 eV and PBEsol by 0.24 eV), and by 0.3 at most. In a change of those from one species or surface to another it missed by 0.23 eV, or 25% of the changes' mean size. That met our own marks. On the molecules by which we chose the PAW files, r²SCAN's shifts differed on average from those of all-electron PySCF, whose whole core relaxes, by 0.03 eV for F (3%; 8 molecules; 0.01 eV in the final-state part alone), 0.04 eV for N (1%; 8 molecules; 0.02 eV in the final-state part alone) and 0.04 eV for Ge (1%; 5 molecules; 0.10 eV in the final-state part alone). In tests on a few insulators and semiconductors, a line moved by 0.03 eV on average and 0.16 at most with the holes twice as far apart, at the same coverage (21 holes, in PBEsol); by 0.03 eV on average and 0.10 at most with a thicker slab (9 holes, in PBEsol); by 0.01 eV on average and 0.08 at most with a finer k-mesh (15 holes, in PBEsol); by 0.03 eV on average and 0.13 at most with a cutoff of 600 eV and exact projectors (9 holes, in r²SCAN). No shift of a surface species from a free molecule was checked against measurements, and such a one also has the error of the face's vacuum level. The lines are for this coverage, and include the field of the species in the other cells. In three PBEsol tests outside metals, a quarter of the coverage moved a line by 0.14 to 0.37 eV, or 14 to 27% of the species' change to the vacuum level. A line also depends on its structure: bonds 0.02 Å shorter moved one molecule's Hf 4f by 0.22 eV.", "substrate": {"about": "Its own lines are of a hole on one atom near the clean slab's middle, which is only 6 Å under its outermost atoms, moved by their initial-state shifts to the mean of that element's atoms there.", "binding_energy_eV": {"Ge 3d5/2": {"r²SCAN": 33.84, "HSE06": 33.95, "PBEsol": 33.87}}, "standard_deviation_of_those_atoms'_levels_in_r²SCAN_eV": {"Ge": 0.11}, "electronic_permittivity_in_the_slab's_middle_in_r²SCAN": 13.9, "change_of_the_vacuum_level_from_the_clean_face's_in_r²SCAN_eV": 0.35}, "lines": [{"line": "F 1s", "atom": "F1", "which_is": "F, bonded to Ge of the surface", "atoms_like_it_with_itself": 1, "bond_lengths_ang": {"surface Ge": [1.76]}, "height_over_the_clean_face's_outermost_heavy_atom_ang": 0.2, "binding_energy_eV": {"r²SCAN": 689.04, "HSE06": 689.0, "PBEsol": 689.02}, "shifts": [{"from": "free NF3's F bonded to N", "eV": {"r²SCAN": -5.76, "HSE06": -5.85, "PBEsol": -5.75}, "initial-state_part_in_r²SCAN_eV": -3.26, "final-state_part_in_r²SCAN_eV": -2.5}], "in_r²SCAN": {"bader_charge_without_and_with_the_hole_e": [-0.71, 0.01], "species'_gain_of_bader_electrons_with_the_hole": 0.3, "correction_for_the_hole's_images_already_included_eV": 2.45}}, {"line": "N 1s", "atom": "N2", "which_is": "N in F2N, bonded to 2 F, and to Ge of the surface", "atoms_like_it_with_itself": 1, "bond_lengths_ang": {"F": [1.41, 1.42], "surface Ge": [1.97]}, "height_over_the_clean_face's_outermost_heavy_atom_ang": -0.8, "doubt": "Its energy was slow to settle, probably as electrons drifted into a level that the hole pulls down. So every functional's value may include some or all of that transfer, and a measured line may be split, or lie higher. ", "binding_energy_eV": {"r²SCAN": 406.85, "HSE06": 407.19, "PBEsol": 406.89}, "shifts": [{"from": "free NF3's N bonded to 3 F", "eV": {"r²SCAN": -7.36, "HSE06": -7.32, "PBEsol": -7.24}, "initial-state_part_in_r²SCAN_eV": -3.52, "final-state_part_in_r²SCAN_eV": -3.84}], "in_r²SCAN": {"bader_charge_without_and_with_the_hole_e": [0.09, -0.01], "species'_gain_of_bader_electrons_with_the_hole": 0.55, "correction_for_the_hole's_images_already_included_eV": 2.34}}, {"line": "F 1s", "atom": "F3", "which_is": "F in F2N, bonded to N", "atoms_like_it_with_itself": 2, "bond_lengths_ang": {"N": [1.42]}, "height_over_the_clean_face's_outermost_heavy_atom_ang": 0.1, "doubt": "Its energy was slow to settle, probably as electrons drifted into a level that the hole pulls down. So every functional's value may include some or all of that transfer, and a measured line may be split, or lie higher. ", "binding_energy_eV": {"r²SCAN": 690.76, "HSE06": 690.82, "PBEsol": 690.78}, "shifts": [{"from": "free NF3's F bonded to N", "eV": {"r²SCAN": -4.04, "HSE06": -4.03, "PBEsol": -3.99}, "initial-state_part_in_r²SCAN_eV": -1.1, "final-state_part_in_r²SCAN_eV": -2.94}], "in_r²SCAN": {"bader_charge_without_and_with_the_hole_e": [-0.37, 0.14], "species'_gain_of_bader_electrons_with_the_hole": 0.41, "correction_for_the_hole's_images_already_included_eV": 2.43}}, {"line": "Ge 3d5/2", "atom": "Ge4", "which_is": "surface Ge bonded to O and 2 Ge, and to F of the species", "atoms_like_it_with_itself": 1, "bond_lengths_ang": {"O": [1.82], "Ge": [2.45, 2.46], "species F": [1.76]}, "height_over_the_clean_face's_outermost_heavy_atom_ang": -1.5, "binding_energy_eV": {"r²SCAN": 34.94, "HSE06": 35.1, "PBEsol": 34.86}, "shifts": [{"from": "the substrate's own line", "eV": {"r²SCAN": 1.1, "HSE06": 1.15, "PBEsol": 0.99}, "initial-state_part_in_r²SCAN_eV": 0.53, "final-state_part_in_r²SCAN_eV": 0.57}], "in_r²SCAN": {"bader_charge_without_and_with_the_hole_e": [1.25, 1.2], "correction_for_the_hole's_images_already_included_eV": 2.23}}, {"line": "Ge 3d5/2", "atom": "Ge5", "which_is": "surface Ge bonded to H and 2 Ge, and to N of the species", "atoms_like_it_with_itself": 1, "bond_lengths_ang": {"H": [1.53], "Ge": [2.43, 2.43], "species N": [1.97]}, "height_over_the_clean_face's_outermost_heavy_atom_ang": -1.7, "binding_energy_eV": {"r²SCAN": 34.64, "HSE06": 34.78, "PBEsol": 34.59}, "shifts": [{"from": "the substrate's own line", "eV": {"r²SCAN": 0.8, "HSE06": 0.82, "PBEsol": 0.72}, "initial-state_part_in_r²SCAN_eV": 0.37, "final-state_part_in_r²SCAN_eV": 0.43}], "in_r²SCAN": {"bader_charge_without_and_with_the_hole_e": [0.72, 0.57], "correction_for_the_hole's_images_already_included_eV": 2.23}}], "agreement_of_the_functionals": {"shifts_whose_sign_they_agree_on": 5, "shifts_whose_sign_they_disagree_on": 0, "their_mean_span": "0.11 eV, or 3% of the shifts' mean size"}, "clean_face's_top_atoms'_binding_energies_in_r²SCAN_eV": ["Ge bonded to O and 3 Ge, 1.7 Å deep: 34.35", "Ge bonded to H and 3 Ge, 1.6 Å deep: 33.93", "Ge bonded to 4 Ge, 2.9 Å deep: 33.77"], "structure": {"about": "In Å, with z along the outward normal. The atoms with lines are numbered, and the rest of the species and the slab's nearest atoms follow.", "cell_ang": [[11.313, 0.0, 0.0], [0.0, 11.313, 0.0], [0.0, 0.0, 22.0]], "atoms": ["F1 0.00 0.00 0.00", "N2 1.57 -1.81 -1.00", "F3 2.44 -1.07 -0.14", "Ge4 -0.25 -0.01 -1.74", "Ge5 2.77 -3.07 -1.90", "F 0.83 -2.60 -0.09", "H 3.48 -3.78 -0.74", "O -1.57 1.23 -1.60", "H -1.66 1.41 -0.65", "Ge 1.21 -4.44 -3.16", "Ge 4.15 -1.53 -3.18", "Ge 1.38 1.21 -3.11", "Ge -1.51 -1.68 -3.04", "H 2.45 1.99 0.31", "H 5.41 -0.07 -0.41", "H -0.25 -5.72 -0.40", "Ge 5.05 0.32 -1.85", "Ge -0.65 -5.34 -1.84"]}, "run_times": ["the ground state of a slab in VASP, in PBEsol and then r²SCAN, with its answer to a field (88 atoms): 1,161 s on 16 vCPUs (AMD EPYC).", "the ground state of a slab in VASP, in PBEsol and then r²SCAN and then HSE06 (88 atoms): 1,834 s on 16 vCPUs (Intel Xeon).", "a core hole of a slab in VASP, in PBEsol and then r²SCAN, 5 runs (88 atoms): 568 to 850 s each on 16 vCPUs (AMD EPYC, Intel Xeon).", "a core hole of a slab in VASP, in PBEsol and then r²SCAN and then HSE06, 5 runs (88 atoms): 1,268 to 1,515 s each on 16 vCPUs (AMD EPYC, Intel Xeon)."]}